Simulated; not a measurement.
{"molecule": "TeCl(NiPr2)", "what": "The cross section and rate for the ionisation of chloro(diisopropylamido)tellurium by electrons, with its polarisability, in the gas", "formula": "C6H14ClNTe", "ligands": {"NiPr2": "diisopropylamido"}, "about": "Each species is calculated as one molecule in vacuum, in its lowest form found. Molecules are chosen to fill series, and some have never been made.", "series": ["The ions of MCl(NiPr2), in the gas", "The ions of Te(NiPr2)X, in the gas", "The ions of TeClX, in the gas"], "method": {"structure": "The lowest form found of the neutral, a singlet, from starts that the learned potential OrbMol-v2 proposed. It was relaxed in ωB97X-D3(BJ), in PySCF.", "cross_section": "The binary-encounter-Bethe (BEB) model of Kim and Rudd (Phys. Rev. A 50, 3954), a formula with no fitted constant, on the binding and kinetic energies of Hartree–Fock orbitals from PySCF 2.15.1. Those are in def2-TZVP. The level with the largest share (93%) of the orbital that ωB97X-D3(BJ)'s ion lacks is moved to ωB97M-V's vertical ionisation energy, as is any that lies above that, and the others keep Hartree–Fock's energies, which are often too deep. The rates depend strongly on those levels, so they're rougher than the peak. It's the total over all the ions that a collision gives, but leaves out excitation followed by autoionisation. Orbitals of like energies are listed together. Atoms beyond Ne have that basis uncontracted, and SBKJC core potentials, after Huo and Kim (Chem. Phys. Lett. 319, 576). Ionisation from those cores is left out.", "on_G₀W₀'s_levels": "The same sum, on ωB97X-D3(BJ)'s orbitals in that basis, with their binding energies from PySCF's G₀W₀ (density-fitted, by analytic continuation), and with no level moved. Each estimates a band of the photoelectron spectrum, without spin–orbit coupling, though beyond about 20 eV a real band often breaks up into satellites. Levels that DFT puts deeper than 40 eV only keep DFT's energies, and are marked so. A level's make-up is Löwdin's, in the free atoms' orbitals.", "dipole_and_polarisability": "ωB97M-V without its VV10 term, in PySCF, with all electrons in x2c-TZVPPall and diffuse functions. The polarisability is the electronic part alone, from the dipole in small static fields."}, "checks_against_measurements": ["On 13 measured peak cross sections of main-group molecules (etchants, CO2 and halides of Si, Ga, Ge and Sn), BEB on Hartree–Fock's levels is off by a mean of 1.54 Å² (20.6%), and it misses the limits that were set beforehand (20% in values, 50% in their differences, and 85% of those with the right sign). Its mean signed error is -9.8%, and its largest is 3.71 Å². Its differences between related molecules are 38% off, and 10 of the 11 that are clearly not zero have the right sign. On those 13, BEB on G₀W₀'s levels is off by 22.7%, and misses the limits too. On 7 more (alcohols, oxides of nitrogen and C2H2), which are too few to judge, the two are off by 12.5% and 20.6%, or 16.1% and 19.5% with a rough value for SiMe4.", "The rates, and the cross sections away from the peak, aren't checked.", "On 240 measured photoelectron bands up to 20 eV, of 50 small closed-shell molecules with no metal (matched in order), G₀W₀ is off by a mean of 0.24 eV (1.6%) and at most 1.0 eV, which passes the limit of 3% that was set beforehand. On 58 measured first bands of closed shells, many with heavy atoms, G₀W₀ is off by a mean of 0.15 eV (1.3%) and at most 0.5 eV, which passes the limit of 3% that was set beforehand. Radicals' aren't checked.", "On 16 measured polarisabilities (of hydrides, halides, three metallocenes and OsO4), ωB97M-V is off by a mean of 0.31 Å³ (3.6%), which passes the limit of 6% that was set beforehand, as do its trends. It had no case like this one, so this counts as unchecked."], "vertical_ionisation_energy_eV": {"ωB97M-V": 8.07, "PBE0-D3(BJ)": 7.91, "r²SCAN-D4": 7.77, "B2GP-PLYP-D3(BJ)": 7.95, "CCSD(T)": 8.04}, "Hartree–Fock_orbitals_[binding_eV,kinetic_eV,electrons]": [[8.3, 16.1, 2, "moved to the ionisation energy"], [10.0, 43.6, 2], [11.4, 28.2, 2], [12.6, 23.0, 4], [13.0, 30.2, 4], [13.2, 33.2, 2], [13.9, 31.6, 4], [14.6, 28.3, 4], [14.8, 26.5, 2], [15.4, 28.2, 2], [15.8, 26.5, 2], [16.4, 28.0, 4], [17.1, 27.6, 2], [18.1, 26.3, 2], [19.6, 30.2, 2], [22.1, 29.9, 2], [22.8, 29.4, 2], [25.5, 34.9, 4], [27.2, 37.7, 2], [29.0, 15.6, 2], [29.1, 34.9, 2], [33.3, 43.2, 2], [305.8, 435.9, 12], [423.7, 601.9, 2]], "BEB_cross_section_Å²": {"10 eV": 0.635, "12 eV": 1.52, "15 eV": 3.88, "20 eV": 9.52, "30 eV": 17.6, "50 eV": 24.2, "70 eV": 25.5, "100 eV": 24.5, "200 eV": 19.2, "500 eV": 11.1, "1000 eV": 6.68}, "its_peak": {"eV": 71, "Å²": 25.5}, "BEB_rate_coefficient_for_Maxwellian_electrons_m³_per_s": {"kT = 2 eV": {"value": 9e-16, "with_the_methods'_highest_and_lowest_ionisation_energies": [9e-16, 1e-15]}, "kT = 3 eV": {"value": 6.1e-15, "with_the_methods'_highest_and_lowest_ionisation_energies": [6.1e-15, 6.6e-15]}, "kT = 5 eV": {"value": 3.6e-14, "with_the_methods'_highest_and_lowest_ionisation_energies": [3.6e-14, 3.8e-14]}, "kT = 10 eV": {"value": 1.8e-13, "with_the_methods'_highest_and_lowest_ionisation_energies": [1.8e-13, 1.8e-13]}}, "on_G₀W₀'s_levels": {"G₀W₀_levels_[binding_eV,kinetic_eV,electrons,make-up]": [[8.0, 17.1, 2, "82% Te 5p"], [8.9, 44.6, 2, "61% N 2p"], [10.7, 29.0, 2, "53% Cl 3p"], [11.4, 22.3, 2, "81% Cl 3p"], [11.8, 26.2, 2, "42% Cl 3p, 22% C 2p"], [12.1, 33.0, 2, "49% C 2p, 32% H 1s"], [12.3, 26.6, 2, "34% C 2p, 28% Cl 3p"], [12.3, 33.0, 2, "66% C 2p, 24% H 1s"], [13.0, 32.1, 4, "53% C 2p, 30% H 1s"], [13.7, 28.3, 6, "53% C 2p, 33% H 1s"], [14.3, 29.0, 2, "70% C 2p, 27% H 1s"], [14.7, 27.5, 2, "50% C 2p, 27% H 1s"], [15.1, 28.4, 4, "61% C 2p, 22% H 1s"], [15.8, 28.7, 2, "58% C 2p"], [16.6, 27.3, 2, "58% C 2p"], [17.7, 32.2, 2, "34% C 2p, 23% H 1s"], [19.8, 35.0, 2, "27% C 2s, 24% H 1s"], [20.1, 24.5, 2, "32% Te 5s"], [22.5, 35.8, 4, "48% C 2s, 33% H 1s"], [23.6, 37.5, 2, "37% C 2s, 20% H 1s"], [24.5, 17.2, 2, "68% Cl 3s"], [25.0, 34.4, 2, "53% C 2s"], [28.1, 43.4, 2, "40% N 2s, 29% C 2s"], [279.8, 435.5, 12, "99% C 1s", "DFT's"], [392.7, 601.4, 2, "100% N 1s", "DFT's"]], "BEB_cross_section_Å²": {"10 eV": 0.799, "12 eV": 1.92, "15 eV": 5.26, "20 eV": 11.9, "30 eV": 21.1, "50 eV": 27.9, "70 eV": 28.9, "100 eV": 27.7, "200 eV": 21.3, "500 eV": 12.2, "1000 eV": 7.35}, "its_peak": {"eV": 68, "Å²": 29.0}, "BEB_rate_coefficient_for_Maxwellian_electrons_m³_per_s": {"kT = 2 eV": 1.2e-15, "kT = 3 eV": 7.8e-15, "kT = 5 eV": 4.5e-14, "kT = 10 eV": 2.2e-13}, "agreement": "Its first level, at 8.03 eV, is within 1% of ωB97M-V's vertical ionisation energy without its spin–orbit shift. Its peak is 14% above that on Hartree–Fock's levels, and its rate at kT = 3 eV is 28% above theirs."}, "in_ωB97M-V": {"dipole_moment_D": 3.04, "mean_polarisability_Å³": 20.3}, "atoms_in_ωB97X-D3(BJ)_Å": "Te 0.000 0.000 0.000; Cl -0.159 2.364 -0.133; C 2.920 0.988 -1.409; C 2.917 -0.272 -0.543; C 2.823 -1.540 -1.390; N 1.864 -0.261 0.493; C 2.280 -0.039 1.891; C 3.140 -1.197 2.403; C 2.954 1.320 2.095; H 1.997 1.052 -2.008; H 3.775 0.973 -2.103; H 2.983 1.897 -0.793; H 3.872 -0.305 0.004; H 2.876 -2.437 -0.755; H 3.640 -1.581 -2.127; H 1.869 -1.562 -1.942; H 1.346 -0.039 2.474; H 3.351 -1.066 3.476; H 2.618 -2.156 2.266; H 4.109 -1.254 1.882; H 3.909 1.384 1.549; H 3.172 1.481 3.163; H 2.299 2.132 1.747", "run_times": ["ωB97X-D3(BJ) relaxations of a neutral species, with its vibrations, and its single points in four functionals and with spin–orbit coupling, and its ions at that structure, its Hartree–Fock orbitals and its dipole in small fields, in PySCF (23 atoms): 968 s on 16 vCPUs (AMD EPYC).", "ωB97X-D3(BJ) single points of a neutral and its cation, with the neutral's Hartree–Fock orbitals and G0W0 levels, in PySCF (23 atoms): 157 s on 16 vCPUs (AMD EPYC)."]}